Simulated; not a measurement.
{"formula": "CaMg2FeH8", "space_group": "P-3m1", "property": "band gap", "method": {"name": "HSE06, without phonons or spin–orbit coupling, but for the values that name the coupling", "program": "dft", "known_error": "In our tests on eight compounds of Cr, Fe, Co or Ni without moments, HSE06's gap was always wider than the measured one, by 0.5 to 2.3 eV, about as much as it lay above plain r²SCAN's."}, "notes": ["If this gap lies between the filled and the empty d levels of Fe, HSE06 may overstate it, since in pyrite it sets such levels over 1 eV farther apart than GW does (Zhang and Jiang, 2021, Front. Chem. 9, 747972)."], "values": {"band_gap_eV": 3.58, "gap_type": "indirect", "valence_top_at": "Γ", "conduction_bottom_at": "M", "least_direct_gap_eV": 4.18, "least_direct_gap_at": "M", "band_gap_with_spin_orbit_eV": 3.57}, "structure": {"cell": {"a": 4.429, "c": 6.167}, "sites": [["Ca", "1a", 0, 0, 0], ["Mg", "2d", "1/3", "2/3", 0.3695], ["Fe", "1b", 0, 0, 0.5], ["H", "2d", "1/3", "2/3", 0.0646], ["H", "6i", 0.1618, 0.8382, 0.6517]], "relaxed_in": "r²SCAN", "starting_structure": "a calculated one, made by putting other elements into a structure from the Materials Project or the Crystallography Open Database and relaxing it with the learned potential PET-OMat"}, "ground_state": {"method": "r²SCAN", "program": "dft", "energy_above_hull_meV_per_atom": 6, "band_gap_eV": 2.47, "magnetic_order": "none"}, "notes_on_the_results": {"notes": ["The gap with spin–orbit coupling is HSE06's, less the 0.01 eV that the coupling takes from the gap in r²SCAN on this structure."]}, "run_times": {"this_property": ["HSE06 single point with band energies (12 atoms, 100 k-points, bands at 4 k-points): 7 s on 16 vCPUs (AMD EPYC).", "r²SCAN+SOC single point with band energies (12 atoms, 100 k-points, with a search for the band edges over many further k-points): 5 s on 16 vCPUs (AMD EPYC).", "Together these used 3.2 vCPU-minutes.", "Of these, the runs added for a study of the band edges with spin–orbit coupling (methods run: r²SCAN+SOC) used 80 vCPU-seconds.", "A calculation may also rest on runs that weren't added for it."]}}